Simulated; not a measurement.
{"material": "amorphous SiO₂/largely crystalline HfO₂ with an oxide layer of 75% Ta and 25% Y", "family": "dipole layers between amorphous silica and largely crystalline hafnia", "design": {"dopant": "Ta", "codopant": "Y", "share": 25}, "added_cations_1e14_per_cm2": {"Ta": 5.44, "Y": 1.81}, "method": "Learned potentials made this structure. NEP89 quenched the two films, and PET-MAD relaxed them, and then, with every mass set to 25 u, melted the middle of the stack at 5000 K, held it at 3200 K for 4.5 ps, cooled it to 1400 K in 9 ps and then to 100 K, and relaxed it. r²SCAN at 500 eV (PAW, Γ point, dipole correction) then relaxed it for up to 12 steps, towards 0.12 eV/Å. Atoms tagged 0 stayed where the potentials put them, and those tagged 2 moved as one body. The undoped stacks' and crystalline oxides' values were calculated beforehand in the DFT code, with the same PAW files. A threshold shift is the vacuum step of a blank, which is the same stack with a layer of HfO₂, less this stack's.", "check_against_measurements": "This method missed its check: for six elements, differences between mean shifts were 0.32 V off, where 0.25 was allowed and predicting no change gives 0.44. That supports a large change's direction, and not its size. The other quantities are unchecked. Measured with Y alone, in other stacks: −0.14 V for 0.1 nm of its oxide, and −0.22 V for 0.7 nm (Zheng et al., IEEE Transactions on Electron Devices, 2022).", "limits": "There is no silicon channel, gate metal or fixed charge, and the layer was put at the interface by hand. The potentials have no explicit long-range electrostatics. PET-MAD's energies favour large dipoles more than r²SCAN's do, so it probably exaggerates differences between layers. The slab's free faces can set its gap. The melt's height is fixed by an assumed volume for each oxide, which the added thickness mostly repeats.", "note": "This is one small glass. Its step scatters from glass to glass by 0.6 to 1.2 V, depending on the layer, so only the mean of many is a prediction. A state's shares are as the DFT code divides it among the atoms, and another division would give other shares.", "zero_of_the_shifts": "The blank only adds HfO₂ to HfO₂, which should shift nothing, yet its vacuum step lies 0.26 ± 0.05 V from that of the stack with no layer, for an unknown cause. So the zero of these shifts is unsure by about that much, and those from the blank were mostly more negative than the measured ones. This layer's mean shift is negative from the blank and positive from the stack with no layer, so the calculation doesn't show which way it moves a threshold.", "threshold_shift_of_all_cells_V": {"mean": -0.207, "standard_error": 0.069, "cells": 126, "mean_from_the_stack_with_no_layer": 0.056}, "r2SCAN": {"vacuum_step_hafnia_less_silica_eV": -1.545, "slab_gap_eV": 4.361, "highest_filled_state_shares": {"O": 0.95, "Si": 0.0, "Hf": 0.02, "Ta": 0.03, "Y": 0.0}, "lowest_empty_state_shares": {"O": 0.38, "Si": 0.01, "Hf": 0.09, "Ta": 0.5, "Y": 0.02}, "threshold_shift_V": -0.246, "largest_force_left_eV_per_angstrom": 0.095, "dopants": {"Ta": {"effective_coordination_number": 4.54, "oxygen_bond_angstrom": 1.913, "share_of_its_oxygens_on_Si": 0.28, "share_of_its_oxygens_on_Hf": 0.36}, "Y": {"effective_coordination_number": 5.81, "oxygen_bond_angstrom": 2.313, "share_of_its_oxygens_on_Si": 0.42, "share_of_its_oxygens_on_Hf": 0.17}}, "Si_O_Si_bridges": 44, "oxygens_on_one_Si": 8, "O_O_bonds": 0}, "structure_from_the_learned_potentials": {"cell_angstrom": [10.5, 10.5, 30.0], "elements": "O O Si O Si O Si O O O O Si O Si O O Si O O O O O O Si O O O O Si O O O Si Si Si O O Si O O Si O Si O O Si Si O O Si O Si Si O Si Si O O O O O O O O O O O Si O O Si Si Hf O O Hf O Hf Hf O O O O O O Hf O Hf O O O O O Hf Hf O Hf Hf O O Hf Hf O O Hf Hf Hf O O Hf O Hf O O O O O O Hf Hf O O O Hf O Hf O O O O O O O O O O O O Hf O O O Hf Hf O O O Ta O Y O O O Ta O O O O Y O O O O O Ta Ta Ta O Ta O", "tags": "11100011000100101010111111001111011110100100110001010000101110011011010122222211221222221121222212211121121121211122221212121121112111112112112111111111111111111111111111", "positions_angstrom": [[7.132, 2.976, 10.598], [2.974, 5.919, 10.203], [10.295, 5.332, 12.181], [10.055, 2.446, 9.191], [4.059, 4.326, 6.241], [10.076, 6.903, 8.032], [2.054, 6.9, 11.114], [7.171, 1.184, 12.483], [9.13, 8.247, 6.154], [6.52, 6.773, 7.995], [8.006, 0.011, 6.086], [5.692, 8.232, 11.85], [5.602, 4.932, 6.175], [1.937, 6.441, 5.933], [1.118, 7.584, 9.991], [5.473, 0.71, 6.823], [3.452, 7.831, 13.49], [7.048, 4.171, 8.227], [4.918, 7.351, 12.987], [9.766, 10.467, 7.939], [8.64, 0.619, 10.426], [5.633, 7.927, 10.233], [5.237, 2.39, 8.897], [3.769, 1.968, 9.438], [5.177, 4.733, 9.884], [4.279, 4.43, 14.14], [3.003, 5.303, 5.395], [2.064, 6.485, 7.558], [9.798, 9.655, 13.599], [7.298, 4.747, 14.698], [0.222, 4.358, 10.928], [10.044, 4.79, 13.706], [3.913, 1.186, 6.667], [8.582, 7.825, 11.488], [6.206, 3.553, 9.428], [5.073, 9.698, 12.082], [9.109, 6.31, 11.726], [9.46, 9.825, 6.449], [7.22, 8.088, 12.309], [7.665, 1.368, 8.28], [1.809, 9.397, 6.19], [8.2, 7.937, 9.903], [6.841, 5.403, 7.172], [6.835, 9.361, 8.199], [9.615, 8.882, 12.158], [0.014, 2.779, 10.741], [6.793, 7.977, 9.054], [0.389, 10.054, 5.665], [3.007, 0.001, 5.958], [4.277, 0.576, 12.251], [3.948, 2.685, 5.948], [3.624, 4.702, 9.366], [1.074, 7.456, 8.393], [0.328, 6.162, 5.628], [9.141, 1.09, 8.955], [9.542, 6.713, 6.506], [2.775, 0.457, 12.886], [3.537, 4.511, 7.721], [4.055, 1.116, 10.758], [4.986, 1.353, 13.483], [9.319, 2.595, 11.86], [3.166, 1.264, 8.113], [1.465, 8.93, 7.753], [1.122, 1.672, 11.149], [2.748, 8.052, 12.009], [2.218, 7.992, 5.428], [0.282, 0.413, 13.379], [8.013, 1.836, 11.325], [8.254, 5.712, 6.392], [2.942, 3.305, 9.86], [6.946, 0.243, 7.329], [1.417, 1.37, 12.74], [9.825, 8.776, 24.168], [2.821, 2.278, 22.599], [8.07, 4.682, 24.595], [8.074, 0.868, 23.08], [9.819, 2.28, 22.596], [4.572, 0.868, 23.083], [4.612, 4.952, 18.95], [5.784, 8.741, 18.747], [2.822, 7.526, 22.583], [1.073, 9.92, 24.6], [8.162, 1.13, 20.936], [8.076, 9.924, 24.601], [9.823, 4.999, 22.78], [6.324, 8.777, 24.172], [6.322, 10.253, 22.79], [1.075, 6.114, 23.063], [6.051, 7.486, 16.145], [1.054, 6.185, 16.18], [4.57, 9.924, 24.605], [9.829, 0.981, 18.912], [9.828, 7.526, 22.58], [2.824, 3.532, 24.181], [6.322, 3.535, 24.176], [8.071, 2.238, 24.552], [2.772, 2.485, 20.467], [9.821, 3.533, 24.178], [9.824, 10.253, 22.784], [2.946, 2.772, 16.038], [4.435, 10.269, 19.316], [7.943, 4.948, 18.914], [4.574, 2.236, 24.556], [6.331, 6.179, 18.936], [6.254, 7.602, 20.432], [1.073, 0.867, 23.078], [9.969, 2.373, 20.422], [1.077, 6.67, 20.872], [1.073, 7.478, 24.538], [9.632, 7.491, 20.47], [1.073, 4.676, 24.596], [1.152, 5.122, 19.311], [1.158, 3.841, 20.849], [4.633, 8.856, 20.851], [6.323, 5.0, 22.775], [8.076, 7.484, 24.534], [6.318, 2.279, 22.596], [2.825, 4.997, 22.782], [3.003, 7.605, 20.527], [8.074, 6.117, 23.061], [7.87, 9.653, 17.341], [4.574, 4.681, 24.597], [7.99, 6.286, 20.902], [2.823, 8.775, 24.171], [4.453, 1.132, 20.893], [8.221, 10.302, 19.211], [1.069, 2.233, 24.553], [4.608, 6.286, 20.888], [8.438, 2.299, 14.94], [4.515, 3.592, 20.49], [6.325, 7.53, 22.582], [1.07, 0.892, 16.801], [1.098, 1.166, 20.95], [9.8, 6.016, 19.057], [6.313, 3.65, 18.788], [8.272, 3.567, 20.331], [4.577, 7.483, 24.534], [5.952, 10.224, 15.184], [6.361, 2.405, 20.393], [2.823, 10.251, 22.787], [7.936, 8.784, 20.502], [6.342, 0.81, 19.159], [4.574, 6.116, 23.061], [1.076, 10.229, 18.52], [5.904, 2.366, 15.527], [1.218, 6.117, 12.269], [8.426, 10.22, 14.257], [1.482, 7.839, 15.568], [4.41, 10.185, 17.22], [3.805, 0.728, 15.353], [4.796, 4.876, 16.93], [2.69, 6.684, 14.351], [0.033, 8.544, 14.58], [1.506, 2.626, 17.246], [2.881, 6.272, 19.004], [0.18, 3.386, 18.603], [2.672, 3.801, 18.611], [2.629, 1.26, 18.793], [2.065, 4.497, 14.607], [10.141, 9.01, 19.305], [2.555, 9.281, 19.549], [3.124, 8.997, 14.615], [8.514, 4.497, 17.013], [1.529, 8.83, 17.113], [5.567, 4.234, 15.372], [6.998, 1.059, 14.35], [6.123, 9.091, 16.826], [1.642, 2.762, 13.453], [9.019, 4.02, 15.282], [0.388, 3.546, 15.954]]}, "structure_after_r2SCAN": {"cell_angstrom": [10.5, 10.5, 30.0], "elements": "O O Si O Si O Si O O O O Si O Si O O Si O O O O O O Si O O O O Si O O O Si Si Si O O Si O O Si O Si O O Si Si O O Si O Si Si O Si Si O O O O O O O O O O O Si O O Si Si Hf O O Hf O Hf Hf O O O O O O Hf O Hf O O O O O Hf Hf O Hf Hf O O Hf Hf O O Hf Hf Hf O O Hf O Hf O O O O O O Hf Hf O O O Hf O Hf O O O O O O O O O O O O Hf O O O Hf Hf O O O Ta O Y O O O Ta O O O O Y O O O O O Ta Ta Ta O Ta O", "tags": "11100011000100101010111111001111011110100100110001010000101110011011010122222211221222221121222212211121121121211122221212121121112111112112112111111111111111111111111111", "positions_angstrom": [[7.187, 3.018, 10.599], [2.906, 5.829, 10.177], [10.338, 5.194, 12.147], [10.055, 2.446, 9.191], [4.059, 4.326, 6.241], [10.076, 6.903, 8.032], [2.031, 6.846, 11.076], [7.121, 1.252, 12.476], [9.13, 8.247, 6.154], [6.52, 6.773, 7.995], [8.006, 0.011, 6.086], [5.754, 8.088, 11.831], [5.602, 4.932, 6.175], [1.937, 6.441, 5.933], [1.138, 7.609, 9.98], [5.473, 0.71, 6.823], [3.522, 7.551, 13.436], [7.048, 4.171, 8.227], [5.004, 7.161, 12.942], [9.766, 10.467, 7.939], [8.626, 0.616, 10.426], [5.64, 7.862, 10.212], [5.272, 2.356, 8.935], [3.809, 1.903, 9.46], [5.167, 4.709, 9.894], [4.462, 4.176, 14.062], [3.003, 5.303, 5.395], [2.064, 6.485, 7.558], [9.818, 9.446, 13.482], [7.538, 4.522, 14.594], [0.411, 4.232, 10.948], [10.184, 4.548, 13.632], [3.913, 1.186, 6.667], [8.616, 7.62, 11.421], [6.222, 3.551, 9.438], [5.177, 9.562, 12.07], [9.081, 6.075, 11.644], [9.46, 9.825, 6.449], [7.277, 7.892, 12.271], [7.665, 1.368, 8.28], [1.809, 9.397, 6.19], [8.213, 7.851, 9.86], [6.841, 5.403, 7.172], [6.835, 9.361, 8.199], [9.68, 8.666, 12.049], [0.079, 2.681, 10.733], [6.793, 7.977, 9.054], [0.389, 10.054, 5.665], [3.007, 0.001, 5.958], [4.297, 0.39, 12.234], [3.948, 2.685, 5.948], [3.62, 4.641, 9.366], [1.074, 7.456, 8.393], [0.328, 6.162, 5.628], [9.141, 1.09, 8.955], [9.542, 6.713, 6.506], [2.769, 0.151, 12.748], [3.537, 4.511, 7.721], [4.12, 1.02, 10.763], [4.938, 1.068, 13.56], [9.373, 2.551, 11.85], [3.166, 1.264, 8.113], [1.465, 8.93, 7.753], [1.118, 1.482, 11.063], [2.854, 7.894, 11.973], [2.218, 7.992, 5.428], [0.284, 0.219, 13.283], [8.026, 1.849, 11.328], [8.254, 5.712, 6.392], [2.978, 3.232, 9.883], [6.946, 0.243, 7.329], [1.453, 1.118, 12.633], [10.005, 8.188, 24.024], [3.002, 1.691, 22.456], [8.25, 4.095, 24.451], [8.254, 0.281, 22.936], [10.0, 1.693, 22.453], [4.752, 0.281, 22.939], [4.786, 4.413, 18.863], [5.908, 8.161, 18.581], [3.002, 6.939, 22.439], [1.253, 9.333, 24.456], [8.372, 0.526, 20.769], [8.256, 9.337, 24.457], [10.004, 4.412, 22.636], [6.504, 8.19, 24.028], [6.502, 9.666, 22.647], [1.255, 5.527, 22.919], [6.065, 7.045, 15.881], [0.933, 5.775, 15.837], [4.75, 9.336, 24.462], [10.031, 0.425, 18.694], [10.008, 6.939, 22.436], [3.004, 2.944, 24.037], [6.503, 2.948, 24.032], [8.251, 1.651, 24.408], [2.954, 1.914, 20.346], [10.002, 2.945, 24.035], [10.005, 9.666, 22.641], [3.096, 2.377, 15.962], [4.606, 9.69, 19.202], [8.119, 4.408, 18.843], [4.755, 1.649, 24.412], [6.516, 5.636, 18.805], [6.427, 7.046, 20.282], [1.253, 0.28, 22.935], [10.144, 1.779, 20.278], [1.254, 6.098, 20.758], [1.253, 6.891, 24.395], [9.812, 6.941, 20.334], [1.254, 4.089, 24.453], [1.316, 4.549, 19.247], [1.328, 3.253, 20.764], [4.809, 8.279, 20.726], [6.503, 4.412, 22.631], [8.256, 6.897, 24.39], [6.498, 1.692, 22.452], [3.005, 4.409, 22.639], [3.168, 7.042, 20.39], [8.254, 5.53, 22.917], [8.005, 9.066, 17.193], [4.755, 4.093, 24.453], [8.173, 5.716, 20.763], [3.003, 8.188, 24.027], [4.637, 0.553, 20.763], [8.427, 9.73, 19.034], [1.249, 1.646, 24.409], [4.779, 5.713, 20.736], [8.595, 2.002, 14.832], [4.694, 3.008, 20.375], [6.505, 6.942, 22.438], [1.447, 0.342, 16.594], [1.263, 0.57, 20.802], [9.993, 5.471, 18.946], [6.48, 3.112, 18.673], [8.444, 2.972, 20.217], [4.757, 6.896, 24.39], [6.044, 9.981, 15.209], [6.538, 1.83, 20.24], [3.003, 9.664, 22.643], [8.104, 8.204, 20.309], [6.523, 0.241, 19.006], [4.754, 5.528, 22.918], [1.274, 9.68, 18.376], [6.135, 2.245, 15.442], [1.12, 6.176, 12.229], [8.414, 9.988, 14.074], [1.449, 7.447, 15.367], [4.496, 9.628, 17.134], [3.776, 0.247, 15.357], [4.897, 4.509, 16.86], [2.787, 6.346, 14.24], [0.045, 8.349, 14.478], [1.662, 2.119, 17.128], [3.023, 5.71, 18.883], [0.332, 2.835, 18.519], [2.826, 3.242, 18.52], [2.796, 0.71, 18.684], [2.24, 4.124, 14.574], [10.328, 8.484, 19.209], [2.719, 8.714, 19.42], [3.129, 8.679, 14.562], [8.658, 4.069, 16.936], [1.596, 8.245, 17.008], [5.773, 4.09, 15.278], [7.024, 0.858, 14.31], [6.226, 8.61, 16.667], [1.759, 2.493, 13.348], [9.192, 3.708, 15.18], [0.557, 3.093, 15.888]]}, "run_times": ["melt and quench of 2 cells with the learned potential PET-MAD, 64 runs (170 atoms): 2,291 to 6,774 s each on 4 vCPUs (AMD EPYC, Intel Xeon).", "r²SCAN relaxation, 128 runs (170 atoms): 118 to 1,296 s each on 16 vCPUs (AMD EPYC, Intel Xeon).", "HSE06 single point, 4 runs (170 atoms): 442 to 1,157 s each on 16 vCPUs (AMD EPYC)."]}